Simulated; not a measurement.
{"formula": "La3Ga4Si4", "space_group": "C2/m", "property": "plasma frequency and Fermi velocity", "method": {"name": "r²SCAN", "program": "The DFT code and BoltzTraP2 26.3.1", "known_error": "In our tests on 28 metals, its plasma frequencies missed the measured ones by 13% in the median and were mostly too high, most of all in the magnets Fe and FeSn, at 1.7 and 2.6 times the measured."}, "notes": ["BoltzTraP2 interpolated the bands from 11233 irreducible k-points. The sums over the Fermi surface are at 300 K, without spin–orbit coupling. The plasma frequency is Drude's, unscreened. All electrons are taken to have one mean free path λ, which isn't calculated. Correlations that make electrons heavier are left out."], "structure": {"cell": {"a": 24.427, "b": 4.309, "c": 4.564, "beta": 100.71}, "sites": [["La", "2a", 0, 0, 0], ["La", "4i", 0.3522, 0, 0.8509], ["Ga", "4i", 0.2006, 0, 0.7043], ["Ga", "4i", 0.4492, 0, 0.4323], ["Si", "4i", 0.0992, 0, 0.5901], ["Si", "4i", 0.2492, 0, 0.2525]], "relaxed_in": "r²SCAN", "starting_structure": "a calculated one from the Alexandria database"}, "values": {"plasma_frequency_eV": 4.24, "rms_fermi_velocity_1e5_m_per_s": 6.46, "resistivity_times_mean_free_path_1e-16_ohm_m2": 20.0, "lowest_plasma_frequency_eV": 2.52, "highest_plasma_frequency_eV": 4.88, "resistivity_times_mean_free_path_along_best_axis_1e-16_ohm_m2": 15.4, "resistivity_times_mean_free_path_along_worst_axis_1e-16_ohm_m2": 42.0}, "ground_state": {"method": "r²SCAN", "program": "dft", "energy_above_hull_meV_per_atom": 116, "magnetic_order": "none"}, "notes_on_the_results": {"notes": ["The plasma frequency is 4.88 eV along c, 4.86 along b and 2.52 normal to the bc plane, with a root mean square of 4.24. On their own k-mesh, these sums have 0.35 states per eV and atom at the Fermi level.", "The resistivity times λ is 15.4 × 10⁻¹⁶ Ω m² along b, 16.4 along c and 42.0 normal to the bc plane, with a harmonic mean of 20.0.", "The remaining notes are on the crystal's structure and ground state.", "The crystal's relaxation began in space group P-1 with 11 atoms in the primitive cell, and ended within 0.03 Å of the higher symmetry of space group C2/m."]}, "run_times": {"this_property": ["r²SCAN single point with band energies, 14 runs (11 atoms, 210 k-points): from 15 s (bands at 320 k-points) to 2.3 min (bands at 2,246 k-points) on 16 vCPUs, summing to 13 min.", "BoltzTraP2, band interpolation and Boltzmann transport, 3 runs (11 atoms, 6 bands): from 5 s (182 irreducible k-points) to 8 s (1,310 irreducible k-points) on 4 vCPUs (AMD EPYC), summing to 18 s.", "BoltzTraP2, band interpolation and Boltzmann transport, 2 runs (11 atoms, 6 bands): 33 s (3,844 irreducible k-points) and 7.2 min (11,233 irreducible k-points) on 32 vCPUs.", "Together these used 7.6 vCPU-hours."]}}